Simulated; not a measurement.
{"formula": "Sc4Bi2PSe", "space_group": "P2/m", "property": "relaxed structure and formation energy", "method": {"name": "r²SCAN", "program": "dft", "known_error": "On compounds other than oxides and halides in our tests, it missed measured formation enthalpies by 0.06 eV per atom and volumes by 1.6% on average. Its competing phases and elements may have used any of our builds. Put on one zero, their energies agreed within 0.13 meV per atom in nine of ten, but about one magnetic run in fifty ended in another state."}, "notes": ["A learned potential took the relaxation's first steps, and DFT finished it. No distortion of lower symmetry was looked for, except any that an order of spins or orbitals brings, so the crystal may be unstable against one.", "The values with spin–orbit coupling rest on a further run, with no atom moved. All the others leave it out.", "The hull is built from a list of measured and predicted phases of these elements, in the same method. Most of those were relaxed by a learned potential and then loosely by DFT, which in a few left the potential's cell as it was.", "In our tests the cohesive energies of 22 transition metals missed by 0.4 eV per atom on average, and a compound carries its elements' errors in proportion.", "Without spin–orbit coupling, which lowers free atoms of Tl, Pb, Bi and Po, the cohesive energy is too high.", "The states at the Fermi level are averaged over about 0.1 eV.", "A label such as Sc1 counts that element's sites, in the structure's order.", "Our list of phases has no other structure of this formula, so none was compared."], "structure": {"cell": {"a": 6.914, "b": 3.985, "c": 7.079, "beta": 108.92}, "sites": [["Sc", "2m", 0.2299, 0, 0.7178], ["Sc", "2n", 0.2474, 0.5, 0.2766], ["Bi", "1a", 0, 0, 0], ["Bi", "1e", 0.5, 0.5, 0], ["P", "1f", 0, 0.5, 0.5], ["Se", "1g", 0.5, 0, 0.5]], "relaxed_in": "r²SCAN", "before_relaxation": {"source": "a calculated one from the Alexandria database", "space_group": "P2/m", "cell": {"a": 6.913, "b": 3.965, "c": 7.143, "beta": 108.6}, "sites": [["Sc", "2m", 0.2274, 0, 0.7131], ["Sc", "2n", 0.2485, 0.5, 0.2808], ["Bi", "1a", 0, 0, 0], ["Bi", "1e", 0.5, 0.5, 0], ["P", "1f", 0, 0.5, 0.5], ["Se", "1g", 0.5, 0, 0.5]]}}, "values": {"formation_energy_eV_per_atom": -1.275, "energy_above_hull_meV_per_atom": 80, "cohesive_energy_eV_per_atom": 4.6, "band_gap_eV": 0.0, "states_at_fermi_level_per_eV_per_atom": 0.39, "unenhanced_sommerfeld_coefficient_mJ_per_K2_per_mol_of_atoms": 0.91, "density_g_per_cm3": 6.37, "volume_Å3_per_atom": 23.06, "magnetic_order": "none", "formation_energy_with_spin_orbit_eV_per_atom": -1.266, "band_gap_with_spin_orbit_eV": 0.0, "states_at_fermi_level_with_spin_orbit_per_eV_per_atom": 0.42, "dimensions_of_bonding": 3, "is_polar": false, "nearest_neighbours_Å": {"Sc–P": 2.68, "Sc–Se": 2.78, "Sc–Bi": 2.93}, "neighbours": {"Sc1": "2 P at 2.70 Å, 1 Se at 2.78 Å, 3 Bi (1 at 2.93 and 2 at 3.01 Å) and 3 Sc (1 at 3.64 and 2 at 3.74 Å)", "Sc2": "1 P at 2.68 Å, 2 Se at 2.78 Å and 3 Bi (2 at 2.93 and 1 at 3.02 Å)", "Bi1": "6 Sc at 2.93 Å [octahedron, angles 83 to 97°]", "Bi2": "6 Sc (4 at 3.01 and 2 at 3.02 Å) [octahedron, angles 83 to 97°]", "P": "6 Sc (2 at 2.68 and 4 at 2.70 Å) [PSc₆ octahedron, angles 85 to 95°]", "Se": "6 Sc at 2.78 Å [SeSc₆ octahedron, angles 85 to 95°]"}, "shortest_distances_of_other_pairs_Å": {"Bi–Bi": 3.98}, "lowest_mixture_of_other_formulas": [{"formula": "ScBi", "space_group": "P6_3/mmc", "share_of_atoms": 0.5, "formation_energy_eV_per_atom": -0.85, "structure_is_from": "our own calculations"}, {"formula": "Sc2PSe", "space_group": "P6_3/mmc", "share_of_atoms": 0.5, "formation_energy_eV_per_atom": -1.861, "structure_is_by_analogy": true}], "energy_above_that_mixture_meV_per_atom": 80}, "notes_on_the_results": {"notes": ["Through its 2 P and 1 Se, Sc1 shares edges with 3 Sc, and corners with 9 Sc (Sc–P/Se–Sc 92 to 180°). Through its 1 P and 2 Se, Sc2 shares edges with 3 Sc, and corners with 9 Sc (Sc–P/Se–Sc 92 to 180°). That count leaves out Bi.", "The formation energy is relative to hcp Sc (ferromagnetic in r²SCAN, unlike the real metal; the moments lower that metal by about 40 meV per Sc atom), rhombohedral Bi, black P (measured enthalpies usually start from red P or else from white P, which lies higher) and trigonal Se.", "No lower state came from starting with parallel spins."]}, "run_times": {"relaxation_and_ground_state": ["The learned potential PET-MAD, first guess at the structure, which DFT may not use (8 atoms): 17 s on 4 vCPUs (AMD EPYC).", "r²SCAN single point, 4 runs (8 atoms): from 12 s (54 k-points, spin-polarised) to 18 s (168 k-points, spin-polarised, light settings) on 4 vCPUs (AMD EPYC), summing to 61 s.", "r²SCAN single point (8 atoms, 480 k-points): 12 s on 16 vCPUs (AMD EPYC).", "r²SCAN relaxation, 2 runs (8 atoms): 13 s (480 k-points, 3 steps) and 16 s (240 k-points, 5 steps) on 16 vCPUs (AMD EPYC).", "r²SCAN single point with band energies (8 atoms, 240 k-points, bands at 354 k-points): 11 s on 16 vCPUs (AMD EPYC).", "r²SCAN single point with density of states (8 atoms, 96 k-points, 768-point k-mesh for the density of states): 9 s on 16 vCPUs (AMD EPYC).", "r²SCAN+SOC single point with density of states (8 atoms, 96 k-points, 768-point k-mesh for the density of states): 25 s on 16 vCPUs (AMD EPYC).", "Together these used 28 vCPU-minutes."]}}